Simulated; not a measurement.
{"formula": "NdRh2P2", "space_group": "P4/nmm", "property": "vacancy", "of": {"defect": "P vacancy", "site": ["P", "2b", 0.75, 0.25, 0.5], "charge": 0}, "method": {"name": "r²SCAN supercell, relaxed in a fixed cell", "program": "our DFT code", "known_error": "In 25 pure metals the vacancy's energy was 0.3 eV from the measured one on average and up to 1.1 eV off; no alloy or metallic compound was checked, and of magnetic compounds only two oxides, whose O vacancies were 0.3 and 0.9 eV too high."}, "notes": ["It is in a supercell of 50 atoms that repeats every 9.3 Å.", "The 4f electrons of Nd are held in the core, so their moments are left out, and their number can't change beside a vacancy.", "In the compound the chemical potential of P is at most its element's, and wherever it is lower, the vacancy costs less by as much.", "An element's sites are numbered in the order in which the structure lists them.", "The remaining notes are on the crystal's structure and ground state.", "Nd is calculated as trivalent, with its 4f electrons held in the core, so their moment and levels are left out. Its PAW file is pslibrary's, regenerated with an added f projector that was set by agreement with VASP."], "caution": "The crystal's structure or ground state is in some doubt; see the notes after the results.", "values": {"formation_energy_with_its_atom_put_in_its_element_eV": 1.2, "the_same_with_no_atom_moved_eV": 1.51, "element_as": "black P (space group Cmce; measured enthalpies usually start from red P or else from white P, which lies higher)", "change_of_net_moment_without_4f_moments_muB": 0.0}, "structure": {"origin_choice": 2, "cell": {"a": 4.158, "c": 9.539}, "sites": [["Nd", "2c", 0.25, 0.25, 0.2582], ["Rh", "2a", 0.75, 0.25, 0], ["Rh", "2c", 0.25, 0.25, 0.6108], ["P", "2b", 0.75, 0.25, 0.5], ["P", "2c", 0.25, 0.25, 0.862]], "relaxed_in": "r²SCAN", "starting_structure": "a calculated one from the Materials Project"}, "ground_state": {"method": "r²SCAN", "program": "our DFT code", "energy_above_hull_meV_per_atom": 8, "magnetic_order_without_4f_moments": "none"}, "notes_on_the_results": {"notes": ["Of the sites that DFT relaxed, the cheapest is P1.", "Relaxing moves the nearest atoms: 4 Rh by 0.08 Å inwards.", "A learned potential (PET-OMat) gave DFT its first guess, and found no other low minimum by pushing the atoms around this vacancy. A further site was relaxed only with that potential, which puts P2 higher, though it can misrank them.", "The remaining notes are on the crystal's structure and ground state.", "Learned potentials relaxed some other structures of this formula and put them higher, and DFT didn't calculate them, so one may still be lower."]}, "run_times": {"this_property": ["The learned potential PET-OMat, relaxations of a supercell with a vacancy (49 atoms, 2 defect positions): 20 s on 16 vCPUs (Intel Xeon).", "Our DFT code, r²SCAN relaxation in a fixed cell, 2 runs (3×3×3 k-mesh): 47 s (49 atoms, 5 steps) and 49 s (50 atoms, 4 steps) on 16 vCPUs (AMD EPYC).", "Our DFT code, r²SCAN single point, 5 runs: from 34 s (49 atoms, 3×3×3 k-mesh) to 4.8 min (49 atoms, 200 k-points) on 16 vCPUs, summing to 9.0 min.", "Our DFT code, r²SCAN single point (10 atoms, 135 k-points): 19 s on 4 vCPUs (AMD EPYC).", "Together these used 2.9 vCPU-hours.", "Its runs, timed or not, include those on the perfect crystal, but not any shared ones behind its element's energy."]}}